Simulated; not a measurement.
{"formula": "CaGaO(BO3)", "space_group": "Ccc2", "property": "band gap", "method": {"name": "HSE06, without phonons or spin–orbit coupling, but for the values that name the coupling", "program": "dft"}, "notes": ["HSE06's band edges were sought on its k-mesh, at points where the ground state's bands lie at or near their edges, and where its own levels pointed to a narrower gap. So a place that symmetry doesn't fix is usually taken from those bands, and is only rough.", "Coordinates of k are in the reciprocal axes of the conventional cell."], "structure": {"cell": {"a": 8.302, "b": 15.485, "c": 5.846}, "sites": [["Ca", "8d", 0.1421, 0.0909, 0], ["Ga", "8d", 0.0178, 0.2941, 0.2731], ["B", "8d", 0.24, 0.3917, 0.5401], ["O", "8d", 0.0368, 0.2288, 0.0182], ["O", "8d", 0.129, 0.0569, 0.5735], ["O", "8d", 0.1528, 0.3701, 0.7333], ["O", "8d", 0.1971, 0.3641, 0.3229]], "relaxed_in": "r²SCAN", "starting_structure": "a measured one from the Crystallography Open Database"}, "values": {"band_gap_eV": 5.86, "gap_type": "indirect", "valence_top_at": "near k = (0, 0.13, 0.43)", "conduction_bottom_at": "Γ", "least_direct_gap_eV": 5.93, "least_direct_gap_at": "Γ", "band_gap_with_spin_orbit_eV": 5.86}, "ground_state": {"method": "r²SCAN", "program": "dft", "energy_above_hull_meV_per_atom": 10, "band_gap_eV": 4.68, "magnetic_order": "none"}, "notes_on_the_results": {"notes": ["Spin–orbit coupling doesn't change the gap in r²SCAN on this structure, and so is taken not to change HSE06's."], "on_the_method": {"known_error": "In our tests on crystals other than halides to which it gave 4 to 6 eV, HSE06 missed 14 measured band gaps by 0.4 eV on average, nearly always too narrow, and 28 edges of absorption by as much, either way."}}, "run_times": {"this_property": ["HSE06 single point with band energies (28 atoms, 24 k-points, bands at 1 k-point): 28 s on 16 vCPUs (AMD EPYC).", "r²SCAN+SOC single point with band energies (28 atoms, 24 k-points, with a search for the band edges over many further k-points): 1.7 min on 16 vCPUs (AMD EPYC).", "Together these used 35 vCPU-minutes.", "Of these, the runs added for a study of the band edges with spin–orbit coupling (methods run: r²SCAN+SOC) used 27 vCPU-minutes.", "A calculation may also rest on runs that weren't added for it."]}}